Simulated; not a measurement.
{"formula": "Tl3Bi3PaS8", "space_group": "R-3m", "property": "orbital make-up of the electronic states", "method": {"name": "r²SCAN+rVV10, with Löwdin's projections of the states", "program": "our DFT code", "known_error": "In our tests on 61 crystals, our DFT code and VASP agreed within 0.05 eV on a centre and 1 point on a share nine times in ten, but another choice of orbitals often changes a share by 10 to 60% of itself, and typically moves a centre by 0.1 eV, or by 0.3 for an early metal's d and 0.7 for a metal's p."}, "notes": ["Our DFT code projects the states on free atoms' orbitals, made orthogonal by Löwdin's method, and our own script averages over energy, so counts and shares are approximate.", "A shell's centre is the mean energy of the middle 80% of its filled states, over all its element's atoms, and its marks are the means around their 10% and 90% points. Its count includes its share of the bonds, so a formally empty shell has one too.", "Energies are from the valence-band top, and states are counted down to −12 eV, or −17 for Tl 6s, Tl 6p, Bi 6s, Bi 6p, Pa 6d and S 3p. A shell may have gaps between its marks, so its centre is a mean and needn't be a level. Weight in a distant band can pull a mark far out, and the centre too.", "In reality the 5f states of Pa are much changed by spin–orbit coupling and by correlation, which are left out, so their figures are only a rough guide.", "The shares of the highest filled and the lowest empty state are means over any states that are degenerate with them. Those within 0.3 eV can differ, since a flatter band nearby can outweigh that state.", "The rest of the states lies in shells that aren't named, such as most elements' outer s, or in no orbital, as between the atoms. Most metals' empty p shells aren't projected on, so their neighbours' counts and shares take in part of that weight.", "The d shell of Pa is wide enough to take in part of the neighbours' states, so its weight in the filled states can be too high.", "These states are calculated without spin–orbit coupling, which would split Bi 6p and Tl 6p, and could mix or swap the make-up of the band edges.", "The remaining notes are on the crystal's structure and ground state.", "Few compounds of Pa have been made, so a missing competing phase is likelier than usual.", "A partly filled 5f shell has several states in r²SCAN, and a calculation can end in one that is up to 0.1 eV per atom above the lowest, with another gap and another ranking of the magnetic orders.", "r²SCAN puts the filled 5f levels of protactinium too high and the empty ones too low, so the real gap may be much wider than r²SCAN's.", "r²SCAN+rVV10 can choose the wrong magnetic order, or give one to a crystal that really has none."], "caution": "The crystal's structure or ground state is in some doubt; see the notes after the results.", "values": {"filled_shells": {"Tl 6s": {"electrons_per_atom": 1.9, "centre_eV": -5.57, "lower_mark_eV": -6.9, "upper_mark_eV": -2.1}, "Tl 6p": {"electrons_per_atom": 0.9, "centre_eV": null, "lower_mark_eV": null, "upper_mark_eV": -2.5}, "Bi 6s": {"electrons_per_atom": 2.0, "centre_eV": -11.28, "lower_mark_eV": -14.8, "upper_mark_eV": -3.9}, "Bi 6p": {"electrons_per_atom": 2.1, "centre_eV": null, "lower_mark_eV": null, "upper_mark_eV": -3.5}, "Pa 6d": {"electrons_per_atom": 2.4, "centre_eV": null, "lower_mark_eV": null, "upper_mark_eV": -2.4}, "Pa 5f": {"electrons_per_atom": 1.8, "centre_eV": -1.34, "lower_mark_eV": -3.7, "upper_mark_eV": 0.0}, "S 3p": {"electrons_per_atom": 4.6, "centre_eV": -3.62, "lower_mark_eV": -6.0, "upper_mark_eV": -2.2}}, "shares_within_0.3_eV_of_the_valence_band_top_percent": {"Pa 5f": 89, "Tl 6p": 3, "Bi 6p": 3, "S 3p": 2, "the rest": 2}, "shares_within_0.3_eV_of_the_conduction_band_bottom_percent": {"Tl 6p": 31, "Pa 5f": 27, "Bi 6p": 21, "S 3p": 7, "Tl 6s": 1, "the rest": 13}, "shares_of_the_highest_filled_state_percent": {"Pa 5f": 98, "S 3p": 1}, "shares_of_the_lowest_empty_state_percent": {"Pa 5f": 45, "Tl 6p": 22, "Bi 6p": 17, "S 3p": 6, "the rest": 10}}, "structure": {"cell": {"a": 8.142, "c": 22.281}, "sites": [["Tl", "9d", 0.5, 0, 0.5], ["Bi", "9e", 0.5, 0, 0], ["Pa", "3a", 0, 0, 0], ["S", "6c", 0, 0, 0.2625], ["S", "18h", 0.1619, 0.8381, 0.0682]], "relaxed_in": "r²SCAN+rVV10", "starting_structure": "a calculated one from the Alexandria database"}, "ground_state": {"method": "r²SCAN+rVV10", "program": "our DFT code", "energy_above_hull_meV_per_atom": 25, "magnetic_order": "antiferromagnetic"}, "notes_on_the_results": {"notes": ["Part of Tl 6p lies far down, among the s bands, which pull its lower mark down to −14.0 eV, and can pull its centre too, which comes out at −5.83 eV, so neither is given as a value.", "Part of Bi 6p lies far down, among the s bands, which pull its lower mark down to −13.0 eV, and can pull its centre too, which comes out at −5.63 eV, so neither is given as a value.", "Part of Pa 6d lies far down, among the s bands, which pull its lower mark down to −13.9 eV, and can pull its centre too, which comes out at −5.97 eV, so neither is given as a value.", "The remaining notes are on the crystal's structure and ground state.", "The ground state's moments on protactinium are the spins alone, without the orbital moments that spin–orbit coupling brings. The real moments on protactinium, and their order, may be quite different, or they may vanish."]}, "run_times": {"this_property": ["Our DFT code, r²SCAN+rVV10 single point with density of states (30 atoms, 60 k-points, 245-point k-mesh for the density of states, spin-polarised): 4.3 min on 16 vCPUs (Intel Xeon)."]}}